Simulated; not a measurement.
{"step": "Mo(NH)Br3* → MoNBr3* + H*", "face": "β-Mo₂N(001)", "about": "Part of a network of reactions for the thermal atomic layer deposition of Mo2N on itself. The slab was cut from the crystal at rev-vdW-DF2's lattice (a = 4.244, c = 7.987 Å), and is 10.3 Å thick, with its lowest 67% of atoms held and Mo and N outermost. In rev-vdW-DF2 it had the lowest surface energy of 12 endings with the film's own formula, of 8 low-index faces that aren't polar, each in its smallest cell. In rev-vdW-DF2's tests of this slab with Cl, CO and an adatom, a finer k-mesh than the energies' moved an energy of adsorption by up to 0.03 eV (1.3%), a wider cell (where the site was the same) by 0.01 eV (0.4%), and more held layers by 0.01 eV (0.6%), where the percentages are of those energies' mean size. In rev-vdW-DF2 3.5% of the bulk crystal's phonon modes are imaginary, down to 125i cm⁻¹, so it may distort, though this slab didn't. By that functional's static energies this ending would take up more N wherever the film is stable, so a lone fragment here binds to a face that would probably be partly covered. Vibrations are taken on a rigid slab, so by the reduced mass the stretch of a bond to one of its N, other than H's, can be a quarter or more too low. The film is taken to be this form of the crystal, though it may grow in another, or be amorphous.", "method": "Plane-wave PAW DFT in our DFT code. rev-vdW-DF2 made the structures and vibrations, from starts that learned potentials proposed, and r²SCAN+rVV10, optB88-vdW and RPBE are single points on those structures. optB88-vdW is close kin to rev-vdW-DF2, so their agreement shows little, and RPBE has no dispersion, so it binds large fragments too weakly. A star marks what is adsorbed. Each fragment is alone in its cell on a clean face, where a film that grows is crowded and rough. Energies are electronic, with no zero-point energy unless they say so. The slab is Mo72N36, with its lowest 72 atoms held, in a cell of 1.08 nm² by 25 Å, with a dipole correction. Its k-mesh is 2×2 shifted for structures and 3×3 shifted for energies, which are extrapolated from a Gaussian smearing of 0.2 eV. Each energy had a search for lower electronic states. rev-vdW-DF2's also tested for a magnet, and the other methods have spin only where it found one. Wavenumbers are with the slab held still, so by the reduced mass the stretch of a bond to one of its atoms is too low, by up to about half where that atom is much the lighter. Reactants and products are each at their lowest found, and apart, from runs that aren't among those timed here. Atoms count as bonded within 1.22 times the sum of their covalent radii plus 0.1 Å, and hollows of different stacking aren't told apart.", "search": "The learned potential PET-MAD began 18 scans and 40 guesses with the bonds half made, and refined the lowest, which it also tried at 24 other places. Another learned potential climbed from 32 copies of the lowest tops. DFT tried 2 of the lowest paths, and a lower one may exist. Moves between sites and conformers are taken to be faster than the step. One calculator jumped between all these structures, which is the likely cause of any warning on its trajectory's energy.", "known_errors": ["Against 15 barriers of small molecules on Ru, Rh, Ir and NiAl, derived from measurements (three are those of functionals that match molecular beams, one of them RPBE), the mean absolute error was 0.41 eV (46% of the mean size) in rev-vdW-DF2, 0.50 (55%) in r²SCAN+rVV10, 0.35 (39%) in optB88-vdW and 0.16 (18%) in RPBE. On average rev-vdW-DF2 put the 7 from the gas 0.56 eV (77%) too low, the 5 splittings on the surface 0.29 eV (31%) too low and the 3 recombinations 0.28 eV (22%) too high. In rev-vdW-DF2, 29 differences between them of over 0.2 eV (0.87 on average) were 58% off, and 86% had the right sign. So rev-vdW-DF2 missed our pass mark (0.2 eV and 25%, with differences under 50% off and 85% right in sign). RPBE met it. Trends between faces are barely tested. No measured case had a halogen, a precursor or a large ligand, or was on Mo or a silicide.", "In all 26 whole reactions that were checked against tabulated enthalpies (of metal halides, carbonyls and RuO₄), all four methods put the way from the gaseous precursor to the film too far uphill, by a mean 1.6 to 1.9 eV a molecule (47% to 57% of the mean size). Their spread doesn't show this error, and how it's shared among the steps is unknown.", "A random 162 steps were searched again on PET-MAD alone, about three times as hard and from another seed. In rev-vdW-DF2 its top was over 0.1 eV lower (about 14% of a typical barrier) in 24, and that much higher in 11. Only 10 of the lower ones were converged saddles that lead to the products, and those were at most 0.5 eV lower.", "As a test of the program alone, VASP made r²SCAN+rVV10 single points on the same structures for 1099 steps of smaller fragments without spin. Its barriers differed from our DFT code's by a mean 0.004 eV (0.6% of their mean size), and by at most 0.03."], "outcome": "The top is a saddle that was converged on DFT's forces, with a negative curvature along its mode. DFT relaxations from its two sides gave the structures before and after it. Those could stop at 0.05 eV/Å, so either may be a shelf and no true minimum.", "top_above_the_reactants_eV": {"rev-vdW-DF2": 1.0, "r²SCAN+rVV10": 1.02, "optB88-vdW": 1.04, "RPBE": 1.01, "range": "0.04 eV, 4% of their mean size (0.04 eV without RPBE)"}, "reaction_energy_eV": {"rev-vdW-DF2": -0.14, "r²SCAN+rVV10": -0.17, "optB88-vdW": -0.11, "RPBE": -0.13, "range": "0.06 eV, 44% of their mean size (0.06 eV without RPBE)", "signs": "agree"}, "rates": {"about": "By transition-state theory, at kT/h over the highest in free energy of the top and the two sides, with no tunnelling, diffusion or count of equivalent paths. Where two fragments meet, a constant is per site, and is to be multiplied by both coverages. The adsorbate's atoms vibrate harmonically on a rigid slab, with imaginary modes and those under 50 cm⁻¹ raised to that, which understates the entropy of what is loosely bound.", "°C": [200, 300, 400], "forward": {"rev-vdW-DF2_zero_point_change_to_the_top_eV": -0.16, "rev-vdW-DF2_prefactor_over_the_top_at_300_°C_per_s": "7.7e+12", "log10_rate_constant_per_s": {"rev-vdW-DF2": [3.9, 5.5, 6.7], "r²SCAN+rVV10": [3.7, 5.4, 6.5], "optB88-vdW": [3.6, 5.2, 6.4], "RPBE": [3.9, 5.5, 6.6], "range": [0.3, 0.3, 0.3], "range_without_RPBE": [0.3, 0.3, 0.3]}}, "backward": {"rev-vdW-DF2_zero_point_change_to_the_top_eV": -0.01, "rev-vdW-DF2_prefactor_over_the_top_at_300_°C_per_s": "7.9e+12", "log10_rate_constant_per_s": {"rev-vdW-DF2": [0.8, 3.0, 4.5], "r²SCAN+rVV10": [0.4, 2.6, 4.1], "optB88-vdW": [0.8, 3.0, 4.5], "RPBE": [0.9, 3.0, 4.5], "range": [0.5, 0.4, 0.4], "range_without_RPBE": [0.4, 0.4, 0.4]}}}, "in_rev-vdW-DF2": {"apart": {"Mo(NH)Br3*": "Mo to 4 Mo; Br to 1 Mo (×3); N to 1 Mo", "MoNBr3*": "Mo to 4 Mo; Br to 1 Mo (×3); N to 1 Mo", "H*": "H to 4 Mo"}, "along_the_path": {"before": {"eV_against_the_top_on_the_structures_mesh": -1.02, "parting_N5–H6_Å": 1.03, "bonded": "Mo to 4 Mo; Br to 1 Mo (×3); N to 1 Mo"}, "top": {"eV_against_the_top_on_the_structures_mesh": 0.0, "parting_N5–H6_Å": 1.41, "bonded": "Mo to 4 Mo; Br to 1 Mo (×3); N to 1 Mo; H to 1 Mo"}, "after": {"eV_against_the_top_on_the_structures_mesh": -1.08, "parting_N5–H6_Å": 2.94, "bonded": "Mo to 4 Mo; Br to 1 Mo (×3); N to 1 Mo; H to 4 Mo"}}, "at_the_top": {"bonds_to_the_slab_Å": {"Mo1–Mo(s)": [2.74, 2.88, 2.91, 3.13], "Br2–Mo(s)": [2.61], "Br3–Mo(s)": [2.63], "Br4–Mo(s)": [2.61], "N5–Mo(s)": [2.08], "H6–Mo(s)": [1.89]}, "own_bonds_Å": {"Mo1–Br2": 2.61, "Mo1–Br3": 2.76, "Mo1–Br4": 2.61, "Mo1–N5": 1.78}, "bader_charge_e": -1.31, "bader_charges_e": {"Mo1": 1.11, "Br2": -0.48, "Br3": -0.53, "Br4": -0.48, "N5": -0.95, "H6": 0.01}, "work_function_eV": {"clean": 4.15, "with_it": 4.59}, "d_band_centre_of_the_bonded_atoms_when_clean_eV": -0.3, "largest_move_of_a_slab_atom_Å": 0.22, "wavenumbers_cm-1": "1345i 54 60 67 97 101 107 132 137 146 163 198 217 285 406 578 769 1275", "structure_Å": "Mo1 0.00 0.00 1.80; Br2 1.65 -1.95 2.34; Br3 -1.93 -1.88 2.38; Br4 -1.94 1.66 2.35; N5 1.27 1.25 1.85; H6 2.43 1.76 1.21; Mo(s) -1.72 -1.65 -0.23; Mo(s) 1.28 1.32 -0.23; Mo(s) -1.66 1.30 -0.22; Mo(s) 1.20 -1.66 -0.22"}}, "doubts": ["Some of these results are doubtful; see the notes after them."], "notes_on_the_results": {"doubts": ["Mo(NH)Br3* had the program's warning on its electronic state: density in vacuum."]}, "run_times": ["a search for a fragment's poses with the learned potential PET-MAD (114 atoms): 861 s on 16 vCPUs (AMD EPYC).", "a search for a step's saddles with the learned potential PET-MAD (114 atoms): 693 s on 16 vCPUs (Intel Xeon).", "rev-vdW-DF2 search for a saddle and its ends in our DFT code, with the learned potential PET-MAD choosing the steps, 2 runs (114 atoms): 634 to 1,044 s each on 16 vCPUs (AMD EPYC, Intel Xeon).", "rev-vdW-DF2 relaxation of a slab in our DFT code (108 atoms): 56 s on 16 vCPUs (AMD EPYC).", "rev-vdW-DF2 single point on a slab in our DFT code, with a search for lower electronic states, 3 runs (108 to 114 atoms): 35 to 827 s each on 16 vCPUs (AMD EPYC, Intel Xeon).", "r²SCAN+rVV10 single point on a slab in our DFT code, with a search for lower electronic states, 2 runs (108 to 114 atoms): 195 to 332 s each on 16 vCPUs (AMD EPYC, Intel Xeon).", "optB88-vdW single point on a slab in our DFT code, with a search for lower electronic states, 2 runs (108 to 114 atoms): 97 to 247 s each on 16 vCPUs (AMD EPYC, Intel Xeon).", "RPBE single point on a slab in our DFT code, with a search for lower electronic states, 2 runs (108 to 114 atoms): 117 to 180 s each on 16 vCPUs (Intel Xeon).", "searches for saddles and their ends with a learned potential, and not DFT (114 atoms): 18 s on one shared H100.", "rev-vdW-DF2 force constants of an adsorbate by finite differences in our DFT code (114 atoms): 860 s on 16 vCPUs (AMD EPYC)."]}